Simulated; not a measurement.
{"formula": "Na4CP2O7·2H2O", "space_group": "P-4", "property": "spin–orbit splittings at the band edges", "method": {"name": "r²SCAN with spin–orbit coupling", "program": "dft", "known_error": "In our tests on 11 semiconductors with no atom heavier than tellurium, r²SCAN's split-off energies were typically 5% under the measured ones (in Carrier and Wei, arXiv:cond-mat/0403409), while its gaps are usually too narrow, and its spin splittings have had only one test against measurement (Sakano et al., arXiv:1205.3005)."}, "notes": ["The bands, and so the gap, were made self-consistent with spin–orbit coupling, with no atom moved.", "The remaining notes are on the crystal's structure and ground state.", "The gap in r²SCAN+rVV10 is typically 20 to 30% too narrow, by our tests."], "values": {"r²SCAN_gap_without_the_coupling_eV": 2.54, "r²SCAN_gap_with_the_coupling_eV": 2.54, "valence_top_at": "X", "conduction_bottom_at": "A", "valence_spin_splitting_meV": 0, "valence_spin_splitting_coefficient_α_eV_Å": "under 0.05", "conduction_spin_splitting_meV": 0, "conduction_spin_splitting_coefficient_α_eV_Å": "under 0.05"}, "structure": {"cell": {"a": 8.367, "c": 6.361}, "sites": [["Na", "4h", 0.0335, 0.3022, 0.1423], ["Na", "4h", 0.3176, 0.5739, 0.303], ["H", "4h", 0.071, 0.1823, 0.6994], ["H", "4h", 0.1495, 0.8243, 0.5018], ["C", "2g", 0, 0.5, 0.6437], ["P", "4h", 0.1699, 0.5924, 0.7929], ["O", "2g", 0, 0.5, 0.4499], ["O", "4h", 0.1111, 0.7672, 0.804], ["O", "4h", 0.158, 0.8198, 0.3494], ["O", "4h", 0.1749, 0.5137, 0.0073], ["O", "4h", 0.3195, 0.5726, 0.6631]], "relaxed_in": "r²SCAN+rVV10", "starting_structure": "a measured one from the Crystallography Open Database"}, "ground_state": {"method": "r²SCAN+rVV10", "program": "dft", "energy_above_hull_meV_per_atom": 146, "magnetic_order": "none"}, "notes_on_the_results": {"notes": ["Without the coupling, neither edge is a threefold level that lies clear of the other bands, so no split-off energy is given.", "Spins at the valence edge: the band's two branches lie within 1 meV of each other. Near X they have no splitting that is linear in k, or one with a coefficient under 0.05 eV Å.", "Spins at the conduction edge: the band's two branches lie within 1 meV of each other. Near A they have no splitting that is linear in k, or one with a coefficient under 0.05 eV Å."]}, "run_times": {"this_property": ["r²SCAN single point (40 atoms, 24 k-points): 24 s on 4 vCPUs (AMD EPYC).", "r²SCAN single point (40 atoms, 96 k-points): 15 s on 16 vCPUs (AMD EPYC).", "r²SCAN single point with band energies, 2 runs (40 atoms, 24 k-points): 18 s (bands at 27 k-points) and 18 s (bands at 31 k-points) on 16 vCPUs (AMD EPYC).", "r²SCAN+SOC single point with band energies (40 atoms, 24 k-points, with a search for the band edges over many further k-points): 97 s on 16 vCPUs (AMD EPYC).", "Together these used 41 vCPU-minutes."]}}